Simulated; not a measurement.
{"formula": "Au3F8", "space_group": "P2_1/c", "property": "vacancy", "of": {"defect": "Au vacancy", "charge": 0}, "method": {"name": "r²SCAN+rVV10 supercell, relaxed in a fixed cell", "program": "dft", "known_error": "In 25 pure metals the vacancy's energy was 0.3 eV from the measured one on average and up to 1.1 eV off, and five vacancies other than O's in compounds with a gap were 0.2 to 1.1 eV too low; no alloy or metallic compound was checked, and of magnetic compounds only two oxides, whose O vacancies were 0.3 and 0.9 eV too high."}, "notes": ["Only the neutral defect was calculated, though in a crystal with a gap a charged one may cost less.", "An element's sites are numbered in the order in which the structure lists them.", "The values leave out spin–orbit coupling.", "The remaining notes are on the crystal's structure and ground state.", "Without a U, the gap in r²SCAN+rVV10 of a compound with moments on an open d shell can be several times too narrow.", "r²SCAN+rVV10 can choose the wrong magnetic order, or give one to a crystal that really has none."], "caution": "The crystal's structure or ground state is in some doubt; see the notes after the results.", "values": {"formation_energy_with_its_atom_put_in_its_element_eV": null, "element_as": null, "change_of_net_moment_muB": null}, "structure": {"cell": {"a": 5.117, "b": 10.645, "c": 7.63, "beta": 132.19}, "sites": [["Au", "2a", 0, 0, 0], ["Au", "4e", 0.1346, 0.1805, 0.4523], ["F", "4e", 0.0545, 0.6553, 0.7052], ["F", "4e", 0.1832, 0.5976, 0.3599], ["F", "4e", 0.3384, 0.0223, 0.6067], ["F", "4e", 0.4178, 0.2306, 0.2468]], "relaxed_in": "r²SCAN+rVV10", "starting_structure": "a measured one from the Crystallography Open Database"}, "ground_state": {"method": "r²SCAN+rVV10", "program": "dft", "energy_above_hull_meV_per_atom": 0, "magnetic_order": "ferromagnetic", "kind_of_order_is_decided_in_this_method": false}, "notes_on_the_results": {"notes": ["Its energy isn't settled. Of the 51 atoms over 5.0 Å away, it moves 2 by more than the 0.5 Å that is allowed. The largest such move is F's 0.83 Å, so the supercell may be too small for it, or the crystal unstable. It changes the moments of atoms over 5.0 Å away by up to 0.6 μB, so the supercell has left the crystal's magnetic state. In a supercell of 88 atoms that repeats every 11.3 Å, the calculation gave 2.32 eV for the vacancy on Au1, against fcc Au (space group Fm-3m). The cell's net moment changed by −3.00 μB. A lone vacancy's energy in this crystal may be very different, so nothing here counts as a value. A learned potential (PET-OMat) gave DFT its first guess. Seven further starting structures for DFT, on one of the sites, had a new bond between two of the vacancy's anions, or one anion moved into the empty site. Those gave no clearly lower form.", "The remaining notes are on the crystal's structure and ground state.", "The magnetic order is undecided, since the lowest states are too close to rank with confidence.", "The gap depends on the order: in r²SCAN+rVV10 and on the same k-points, another state, with opposed spins and no net moment, has a gap that is 0.07 eV wider."]}, "run_times": {"this_property": ["The learned potential PET-OMat, relaxations of a supercell with a vacancy (87 atoms, 2 defect positions): 2.4 min on 16 vCPUs (Intel Xeon).", "r²SCAN+rVV10 relaxation in a fixed cell, 10 runs (5 k-points, spin-polarised): from 75 s (87 atoms, 8 steps) to 5.0 min (87 atoms, 20 steps) on 16 vCPUs (AMD EPYC), summing to 25 min.", "r²SCAN+rVV10 single point, 12 runs (spin-polarised): from 16 s (22 atoms, 80 k-points) to 4.5 min (87 atoms, 5 k-points) on 16 vCPUs (AMD EPYC), summing to 15 min.", "r²SCAN+rVV10 single point (22 atoms, 20 k-points, spin-polarised): 17 s on 4 vCPUs (AMD EPYC).", "Together these used 11 vCPU-hours.", "Its runs, timed or not, include those on the perfect crystal, but not any shared ones behind its element's energy."]}}